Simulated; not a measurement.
{"formula": "Ca2Ir3Si5", "space_group": "C2/c", "property": "relaxed structure and formation energy", "method": {"name": "r²SCAN", "program": "our DFT code", "known_error": "On alloys and other crystals with few anions or none in our tests, it missed measured formation enthalpies by 0.05 eV per atom and volumes by 1.5% on average. Its competing phases and elements may have used any of our builds. Put on one zero, their energies agreed within 0.13 meV per atom in nine of ten, but about one magnetic run in fifty ended in another state."}, "notes": ["A learned potential took the relaxation's first steps, and DFT finished it. No distortion of lower symmetry was looked for, except any that an order of spins or orbitals brings, so the crystal may be unstable against one.", "The values with spin–orbit coupling rest on a further run, with no atom moved. All the others leave it out. In our tests on six compounds, our DFT code and VASP differed by 0.01 eV per atom on average in the coupling's effect on the formation energy.", "The hull is built from a list of measured and predicted phases of these elements, in the same method. Most of those were relaxed by a learned potential and then loosely by DFT, which in a few left the potential's cell as it was.", "In our tests the cohesive energies of 22 transition metals missed by 0.4 eV per atom on average, and a compound carries its elements' errors in proportion.", "The states at the Fermi level are averaged over about 0.1 eV.", "A label such as Ir1 counts that element's sites, in the structure's order.", "The formation energy is relative to fcc Ca, fcc Ir and diamond Si.", "Our list of phases has no other structure of this formula, so none was compared."], "values": {"formation_energy_eV_per_atom": -0.862, "energy_above_hull_meV_per_atom": 0, "cohesive_energy_eV_per_atom": 5.75, "band_gap_eV": 0.0, "states_at_fermi_level_per_eV_per_atom": 0.21, "unenhanced_sommerfeld_coefficient_mJ_per_K2_per_mol_of_atoms": 0.49, "density_g_per_cm3": 8.01, "volume_Å3_per_atom": 16.54, "magnetic_order": "none", "formation_energy_with_spin_orbit_eV_per_atom": -0.852, "band_gap_with_spin_orbit_eV": 0.0, "states_at_fermi_level_with_spin_orbit_per_eV_per_atom": 0.21, "dimensions_of_bonding": 3, "is_polar": false, "nearest_neighbours_Å": {"Ir–Si": 2.35, "Ca–Si": 2.99}, "neighbours": {"Ca": "10 Si at 2.99 to 3.32 Å and 5 Ir at 3.09 to 3.32 Å", "Ir1": "6 Si at 2.43 to 2.73 Å, 2 Ir at 2.85 Å and 2 Ca at 3.32 Å", "Ir2": "5 Si at 2.35 to 2.48 Å, 4 Ca at 3.09 to 3.27 Å and 1 Ir at 3.15 Å", "Si1": "4 Ir (2 at 2.40 and 2 at 2.45 Å), 3 Si (2 at 2.86 and 1 at 3.15 Å) and 4 Ca (2 at 2.99 and 2 at 3.26 Å)", "Si2": "3 Ir (2 at 2.48 and 1 at 2.73 Å), 4 Si (2 at 2.54 and 2 at 2.85 Å) and 4 Ca (2 at 3.09 and 2 at 3.19 Å) [1 more Si at 3.15 Å]", "Si3": "3 Ir (2 at 2.37 and 1 at 2.46 Å), 4 Si (2 at 2.54 and 2 at 2.85 Å) and 4 Ca (2 at 3.08 and 2 at 3.32 Å)", "Si4": "3 Ir (1 at 2.35, 1 at 2.43 and 1 at 2.48 Å), 2 Si at 2.54 Å and 4 Ca at 2.99 to 3.22 Å"}, "shortest_distances_of_other_pairs_Å": {"Ca–Ca": 3.92}, "lowest_mixture_of_other_formulas": [{"formula": "CaIrSi3", "space_group": "I4mm", "share_of_atoms": 0.5, "formation_energy_eV_per_atom": -0.665, "structure_is_from": "the Materials Project"}, {"formula": "CaIr2Si2", "space_group": "I4/mmm", "share_of_atoms": 0.5, "formation_energy_eV_per_atom": -1.022, "structure_is_by_analogy": true}], "energy_above_that_mixture_meV_per_atom": -19}, "structure": {"cell": {"a": 11.072, "b": 11.917, "c": 5.697, "beta": 118.36}, "sites": [["Ca", "8f", 0.2324, 0.1342, 0.2415], ["Ir", "4e", 0, 0.504, 0.25], ["Ir", "8f", 0.101, 0.1408, 0.6275], ["Si", "4e", 0, 0.0106, 0.25], ["Si", "4e", 0, 0.2747, 0.25], ["Si", "4e", 0, 0.7103, 0.25], ["Si", "8f", 0.1628, 0.3983, 0.1654]], "relaxed_in": "r²SCAN", "before_relaxation": {"source": "a calculated one from the Alexandria database", "space_group": "C2/c", "cell": {"a": 11.148, "b": 11.995, "c": 5.727, "beta": 118.39}, "sites": [["Ca", "8f", 0.2324, 0.1342, 0.2414], ["Ir", "4e", 0, 0.5038, 0.25], ["Ir", "8f", 0.101, 0.141, 0.6268], ["Si", "4e", 0, 0.0106, 0.25], ["Si", "4e", 0, 0.2752, 0.25], ["Si", "4e", 0, 0.7099, 0.25], ["Si", "8f", 0.1629, 0.398, 0.1652]]}}, "notes_on_the_results": {"notes": ["The relaxed crystal is itself among the listed phases, one from Alexandria.", "No lower state came from starting with parallel spins.", "It has no gap, as the valence and conduction bands overlap, by at least 0.52 eV.", "With spin–orbit coupling it has no gap, as the valence and conduction bands overlap by at least 0.50 eV. Without it there is none, as they overlap by at least 0.52 eV. The two overlaps come from different k-points, so a change in them needn't all be the coupling's."]}, "run_times": {"relaxation_and_ground_state": ["The learned potential PET-MAD, first guess at the structure, which DFT may not use (20 atoms): 10 s on 4 vCPUs (Intel Xeon).", "Our DFT code, r²SCAN single point, 4 runs (20 atoms): from 13 s (96 k-points, light settings) to 44 s (288 k-points) on 4 vCPUs, summing to 1.7 min.", "Our DFT code, r²SCAN single point (20 atoms, 96 k-points, spin-polarised, light settings): 12 s on 16 vCPUs (Intel Xeon).", "Our DFT code, r²SCAN relaxation (20 atoms, 144 k-points, 7 steps): 23 s on 16 vCPUs (AMD EPYC).", "Our DFT code, r²SCAN single point with band energies, 2 runs (20 atoms, 144 k-points): 15 s (bands at 79 k-points) and 33 s (bands at 217 k-points) on 16 vCPUs (AMD EPYC).", "Our DFT code, r²SCAN single point with band energies (20 atoms, 144 k-points, bands at 51 k-points): 55 s on 4 vCPUs (Intel Xeon Platinum 8488C).", "Our DFT code, r²SCAN single point with density of states (20 atoms, 75 k-points, 600-point k-mesh for the density of states): 48 s on 4 vCPUs (Intel Xeon 6975P-C).", "Our DFT code, r²SCAN+SOC single point with density of states (20 atoms, 75 k-points, 600-point k-mesh for the density of states): 1.9 min on 16 vCPUs (AMD EPYC).", "Our DFT code, r²SCAN+SOC single point with band energies (20 atoms, 75 k-points, bands at 12 k-points): 28 s on 16 vCPUs (AMD EPYC).", "Together these used 73 vCPU-minutes."]}}